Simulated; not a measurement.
{"formula": "NbCo2Ir", "space_group": "P4/mmm", "property": "magnetic ordering temperature, exchange couplings and magnons", "method": {"name": "r²SCAN linear response, with a classical Monte Carlo", "program": "The DFT code and UppASD 6.0.2"}, "notes": ["The spins are turned slightly, with all the electrons free to relax, and the energy is mapped on E = −Σ J e·e over pairs of unit vectors, so a positive J favours parallel spins.", "The model leaves out anisotropy, which can hold a collinear order against a small gain.", "The Curie–Weiss temperature is much rougher than an ordering temperature, and can have the wrong sign where couplings compete.", "A coupling's neighbours are the number of such pairs that an atom of its first site has, on average.", "The values leave out spin–orbit coupling.", "The remaining notes are on the crystal's structure and ground state.", "r²SCAN puts the magnetic metals Cr, Fe and Co too low in energy beside many of their compounds, so one that has been made can seem unstable, most of all where that element is among its competing phases.", "r²SCAN can give a metal moments that are too large, or that the real one lacks, and can choose the wrong order."], "caution": "Some of these results are doubtful; see the notes after them.", "values": {"curie_temperature_K": null, "mean_field_temperature_K": null, "curie_weiss_temperature_K": 274, "model_keeps_the_order": false, "magnon_bandwidth_meV": null, "mean_spins_with_what_they_induce_μB": {"Co": 0.81}, "chief_couplings": [{"pair": "Co–Co", "distance_Å": 2.66, "neighbours": 4, "J_meV": 11.4}, {"pair": "Co–Co", "distance_Å": 3.7, "neighbours": 2, "J_meV": 4.9}, {"pair": "Co–Co", "distance_Å": 3.76, "neighbours": 2, "J_meV": 14.3}, {"pair": "Co–Co", "distance_Å": 3.76, "neighbours": 2, "J_meV": -0.4}, {"pair": "Co–Co", "distance_Å": 4.55, "neighbours": 8, "J_meV": 2.6}, {"pair": "Co–Co", "distance_Å": 5.27, "neighbours": 4, "J_meV": -3.1}, {"pair": "Co–Co", "distance_Å": 5.27, "neighbours": 4, "J_meV": 1.6}, {"pair": "Co–Co", "distance_Å": 5.31, "neighbours": 4, "J_meV": -1.6}, {"pair": "Co–Co", "distance_Å": 7.51, "neighbours": 2, "J_meV": -2.0}, {"pair": "Co–Co", "distance_Å": 7.51, "neighbours": 2, "J_meV": -1.0}]}, "structure": {"cell": {"a": 3.757, "c": 3.697}, "sites": [["Nb", "1a", 0, 0, 0], ["Co", "2e", 0, 0.5, 0.5], ["Ir", "1c", 0.5, 0.5, 0]], "relaxed_in": "r²SCAN", "starting_structure": "a calculated one from the Alexandria database"}, "ground_state": {"method": "r²SCAN", "program": "dft", "energy_above_hull_meV_per_atom": 52, "magnetic_order": "ferromagnetic"}, "notes_on_the_results": {"notes": ["In this calculation it is a metal. The moment on Nb (0.39 μB) counts as induced, and not as a spin. Induced moments are by Hirshfeld's partitioning.", "All of one atom's couplings add up to: Co +70.8 meV. The model fades them out between 12 and 24 Å, and each sum is of the faded ones, though the chief couplings are given whole. Couplings that aren't listed change these sums markedly.", "Cooled in UppASD, the model ends in a spiral with a period of about 21 Å, 0.13 meV per spin below this order. That gain is 0.4% of the cooled state's energy. In that state the Co–Co pairs at 4.55 Å that are parallel in this order have a mean cosine of +0.49, and the Co–Co pairs at 5.27 Å that are parallel in this order have a mean cosine of +0.48.", "In a classical Monte Carlo (UppASD) the cooled state orders at 117 K, against 275 K in mean field. Since that state isn't the collinear order that was calculated, neither of its temperatures is given as a value. Couplings from small turns may not hold so far from the calculated order, so they suggest only that turning some spins would lower it. Moments this small change their size as they turn, which the model leaves out, so the temperatures may be wrong by a factor of two or more.", "The response is on a k-mesh of 2,197 points, with a smearing of 0.1 eV.", "A metal's distant couplings converge slowly. In our test on 142 metals of up to 16 atoms, by the force theorem, a k-mesh 1.5 times as fine, with the couplings faded out by 36 Å, changed the mean-field temperature by a median 1%. It changed those stiffnesses and magnon speeds that we would give as values by a median 3%, and one in ten by over 14%, and it reversed the order's stability against small turns in 9 of the metals."]}, "run_times": {"this_property": ["r²SCAN single point (4 atoms, 250 k-points, spin-polarised, light settings): 6 s on 4 vCPUs (Intel Xeon).", "r²SCAN single point with exchange couplings (4 atoms, 13×13×13 k-mesh, spin-polarised): 9.8 min on 4 vCPUs (Intel Xeon).", "UppASD, classical Heisenberg Monte Carlo temperature scan with the model's ground state (2 spins and 2,192 couplings per cell, supercells of some thousands of spins): 9.9 min on 4 vCPUs (AMD EPYC).", "Together these used 79 vCPU-minutes."]}}